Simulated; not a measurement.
{"formula": "Bi2S3", "space_group": "Pnma", "property": "point defect", "of": {"defect": "Sn on Bi's site", "site": ["Bi", "4c", 0.0133, 0.25, 0.1743]}, "method": {"name": "HSE06 supercell at one k-point, with the atoms held where r²SCAN+rVV10 left them after a search in PBEsol, and corrected for its size", "program": "VASP 6.6.1, with our DFT code for the band gap and the permittivities, and pydefect 0.10.1 for the correction", "known_error": "Twenty donors' levels were 0.13 eV from measured ones on average, but the eight deeper than 0.1 eV were 0.3 off and the worst 1.2."}, "notes": ["Only the nearest neighbours are listed, so longer bonds may be left out.", "The remaining notes are on the crystal's structure and ground state.", "Without spin–orbit coupling, the gap in r²SCAN+rVV10 of a compound of Pb, Bi or Po can be far wider than the real one, as it is in PbTe and Bi₂Te₃.", "With spin–orbit coupling a gap in r²SCAN+rVV10 is usually too narrow, so it needn't be nearer the real one than the gap without."], "caution": "The crystal's structure or ground state is in some doubt; see the notes after the results.", "structure": {"cell": {"a": 11.361, "b": 3.987, "c": 11.076}, "sites": [["Bi", "4c", 0.0133, 0.25, 0.1743], ["Bi", "4c", 0.3393, 0.25, 0.9672], ["S", "4c", 0.0491, 0.25, 0.6286], ["S", "4c", 0.2141, 0.25, 0.3067], ["S", "4c", 0.3784, 0.25, 0.5572]], "relaxed_in": "r²SCAN+rVV10", "starting_structure": "a measured one from the Crystallography Open Database"}, "values": {"host_band_gap_eV": 1.99, "stable_charges": [1, -1], "further_charges_may_be_stable": true, "transition_levels": [{"charges": "+1/-1", "above_valence_band_eV": 0.96, "below_conduction_band_eV": 1.03}]}, "ground_state": {"method": "r²SCAN+rVV10", "program": "our DFT code", "energy_above_hull_meV_per_atom": 0, "magnetic_order": "none"}, "notes_on_the_results": {"notes": ["Charges from +1 to −1 were calculated, in a supercell of 60 atoms whose images lie 11.1 Å apart. There, at one mean-value k-point, away from Γ, VASP relaxed eight defect structures with PBEsol, and then, with r²SCAN+rVV10, the best at each charge that the defect held. A relaxation stops, often at its first step in the second functional, once it is predicted to gain under 4 meV more in the first or 8 meV in the second, and that gain is counted. One that runs out of steps may have up to 50 meV left. The size correction (after Kumagai and Oba) uses a static permittivity of 19 to 95 by axis. Of two sites it is on the one that is lowest at a charge of −1, by 0.01 eV in PBEsol. Its other charges were started only there, and on another site its levels may differ.", "VASP then ran HSE06 on three of the defect's structures and on the perfect cell, with the atoms held. Those are the states that were stable in r²SCAN or might become so, and the hybrid hasn't tested any other charge. The valence-band top is the perfect cell's highest level, moved by r²SCAN's step from its k-point to the true top, and the gap of 2.0 eV is HSE06's by our DFT code. These values leave out spin–orbit coupling, which narrows the ground state's gap by 0.47 eV.", "As the Fermi level rises through the gap, the defect's charge goes from +1 to −1. (+1/−1) lies 0.96 eV above the valence-band top and 1.03 eV below the conduction-band bottom. It takes more than one electron at once, but there the charge 0 lies 0.06 eV higher, so near that a negative U isn't shown.", "Counting from the valence-band top, the study from r²SCAN+rVV10's energies, in the same gap, has (+1/−1) at 0.99 eV.", "At a charge of −1, it has 6 S at 2.71 to 3.10 Å, where Bi had 6 S at 2.68 to 3.04 Å. At a charge of +1, it has 6 S at 2.53 to 2.83 Å, where Bi had 6 S at 2.68 to 3.04 Å, and lies 0.3 Å off the site.", "The remaining notes are on the crystal's structure and ground state.", "Only estimates put some other structures of this formula higher, so one may still be lower. They rest partly on a stored DFT result in ABINIT's r²SCAN, shifted by a fit to the scale of our DFT code's r²SCAN+rVV10, and partly on a structure that a learned potential relaxed, and DFT didn't."]}, "run_times": {"this_property": ["Our DFT code, r²SCAN single point, 2 runs (20 atoms): 8 s (20 k-points) and 15 s (90 k-points) on 4 vCPUs (AMD EPYC).", "Our DFT code, r²SCAN single point with band energies, 3 runs (20 atoms, 20 k-points): from 5 s (bands at 22 k-points) to 7 s (bands at 44 k-points) on 16 vCPUs (AMD EPYC), summing to 19 s.", "Our DFT code, r²SCAN single point with band energies, 3 runs (20 atoms): from 9 s (20 k-points, bands at 10 k-points) to 18 s (48 k-points, bands at 4 k-points) on 4 vCPUs (AMD EPYC), summing to 36 s.", "Our DFT code, HSE06 single point with band energies (20 atoms, 24 k-points, bands at 5 k-points): 73 s on 32 vCPUs (AMD EPYC).", "Our DFT code, r²SCAN DFPT Γ-point phonons, permittivity and Born charges with their ground state (20 atoms, 32 k-points, 108-point k-mesh for the density and further k-points of its own for the field's response): 1.8 min on 16 vCPUs (AMD EPYC).", "pydefect, finite-size charge corrections, 9 runs: 2 to 4 s each on 4 vCPUs, summing to 21 s.", "Its runs, timed or not, include those on the perfect crystal, and the semilocal search for the defect's structures."]}}